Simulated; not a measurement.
{"formula": "Ni6Cu5In", "space_group": "P2/m", "property": "relaxed structure and formation energy", "method": {"name": "r²SCAN", "program": "dft", "known_error": "On magnetic metals in our tests, it missed measured formation enthalpies by 0.08 eV per atom and volumes by 2% on average. Its competing phases and elements may have used any of our builds. Put on one zero, their energies agreed within 0.13 meV per atom in nine of ten, but about one magnetic run in fifty ended in another state."}, "notes": ["A learned potential took the relaxation's first steps, and DFT finished it. No distortion of lower symmetry was looked for, except any that an order of spins or orbitals brings, so the crystal may be unstable against one.", "The hull is built from a list of measured and predicted phases of these elements, in the same method. Most of those were relaxed by a learned potential and then loosely by DFT, which in a few left the potential's cell as it was.", "In our tests the cohesive energies of 22 transition metals missed by 0.4 eV per atom on average, and a compound carries its elements' errors in proportion.", "The states at the Fermi level are averaged over about 0.1 eV.", "A label such as Ni1 counts that element's sites, in the structure's order.", "The formation energy is relative to ferromagnetic fcc Ni, fcc Cu and tetragonal In.", "Our list of phases has no other structure of this formula, so none was compared."], "caution": "Some of these results are doubtful; see the notes after them.", "values": {"formation_energy_eV_per_atom": 0.054, "energy_above_hull_meV_per_atom": 91, "cohesive_energy_eV_per_atom": 4.1, "band_gap_eV": 0.0, "states_at_fermi_level_per_eV_per_atom": 0.66, "unenhanced_sommerfeld_coefficient_mJ_per_K2_per_mol_of_atoms": 1.55, "density_g_per_cm3": 9.38, "volume_Å3_per_atom": 11.58, "magnetic_order": "antiferromagnetic", "kind_of_order_is_decided_in_this_method": false, "net_moment_μB_per_formula_unit": 0.0, "dimensions_of_bonding": 3, "is_polar": false, "nearest_neighbours_Å": {"Ni–Ni": 2.45, "Ni–Cu": 2.46, "Cu–Cu": 2.47, "Ni–In": 2.55}, "neighbours": {"Ni1": "4 Ni (1 at 2.45, 2 at 2.64 and 1 at 2.74 Å), 6 Cu (2 at 2.46, 2 at 2.48 and 2 at 2.57 Å) and 2 In at 2.55 Å [cuboctahedron]", "Ni2": "7 Cu at 2.46 to 2.58 Å, 4 Ni at 2.48 to 2.68 Å and 1 In at 2.58 Å [cuboctahedron]", "Cu1": "8 Ni (4 at 2.48 and 4 at 2.54 Å), 2 Cu at 2.58 Å and 2 In at 2.60 Å [cuboctahedron]", "Cu2": "8 Ni (4 at 2.46, 2 at 2.49 and 2 at 2.50 Å) and 4 Cu (1 at 2.58, 1 at 2.59 and 2 at 2.60 Å) [cuboctahedron]", "Cu3": "3 Cu (1 at 2.47 and 2 at 2.60 Å), 8 Ni at 2.48 to 2.58 Å and 1 In at 2.64 Å [cuboctahedron]", "In": "8 Ni (4 at 2.55 and 4 at 2.58 Å) and 4 Cu (2 at 2.60 and 2 at 2.64 Å) [cuboctahedron]"}, "lowest_mixture_of_other_formulas": [{"formula": "Cu", "share_of_atoms": 0.417}, {"formula": "Ni", "share_of_atoms": 0.417}, {"formula": "NiIn", "space_group": "P6/mmm", "share_of_atoms": 0.167, "formation_energy_eV_per_atom": -0.222, "structure_is_from": "the Materials Project"}], "energy_above_that_mixture_meV_per_atom": 91}, "structure": {"cell": {"a": 4.309, "b": 5.197, "c": 6.215, "beta": 93.15}, "sites": [["Ni", "2i", 0, 0.2361, 0], ["Ni", "4o", 0.3345, 0.2424, 0.6569], ["Cu", "1d", 0.5, 0, 0], ["Cu", "2m", 0.1631, 0, 0.3309], ["Cu", "2n", 0.1542, 0.5, 0.3379], ["In", "1e", 0.5, 0.5, 0]], "relaxed_in": "r²SCAN", "before_relaxation": {"source": "a calculated one from the Alexandria database", "space_group": "P2/m", "cell": {"a": 4.357, "b": 5.27, "c": 6.295, "beta": 93.42}, "sites": [["Ni", "2i", 0, 0.2363, 0], ["Ni", "4o", 0.3336, 0.2426, 0.6577], ["Cu", "1d", 0.5, 0, 0], ["Cu", "2m", 0.1643, 0, 0.3311], ["Cu", "2n", 0.1551, 0.5, 0.3381], ["In", "1e", 0.5, 0.5, 0]]}}, "notes_on_the_results": {"notes": ["The magnetic order is undecided, since the lowest states are too close to rank with confidence. DFT often gives a metal weak moments that the real one lacks, so this one's may not be real."]}, "run_times": {"relaxation_and_ground_state": ["The learned potential PET-OMat, first guess at the structure, which DFT may not use (12 atoms): 13 s on 4 vCPUs (AMD EPYC).", "r²SCAN single point, 2 runs (12 atoms): 23 s (72 k-points, spin-polarised) and 34 s (240 k-points, light settings) on 4 vCPUs (Intel Xeon).", "r²SCAN single point, 36 runs: from 10 s (12 atoms, 240 k-points, spin-polarised, light settings) to 2.1 min (24 atoms, 120 k-points, spin-polarised, light settings) on 16 vCPUs, summing to 25 min.", "r²SCAN relaxation, 3 runs: from 34 s (12 atoms, 640 k-points, 7 steps) to 73 s (24 atoms, 320 k-points, spin-polarised, 4 steps) on 16 vCPUs, summing to 2.4 min.", "r²SCAN single point with band energies, 2 runs (24 atoms, 320 k-points, spin-polarised): 82 s (bands at 124 k-points) and 3.3 min (bands at 125 k-points) on 16 vCPUs.", "Together these used 8.6 vCPU-hours."]}}